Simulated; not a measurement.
{"formula": "Cs2CdFe(CN)6", "space_group": "Fm-3m", "property": "band gap", "method": {"name": "HSE06, without phonons or spin–orbit coupling, but for the values that name the coupling", "program": "dft", "known_error": "In our tests on eight compounds of Cr, Fe, Co or Ni without moments, HSE06's gap was always wider than the measured one, by 0.5 to 2.3 eV, about as much as it lay above plain r²SCAN's."}, "notes": ["If this gap lies between the filled and the empty d levels of Fe, HSE06 may overstate it, since in pyrite it sets such levels over 1 eV farther apart than GW does (Zhang and Jiang, 2021, Front. Chem. 9, 747972)."], "structure": {"cell": {"a": 10.711}, "sites": [["Cs", "8c", 0.25, 0.25, 0.25], ["Cd", "4a", 0, 0, 0], ["Fe", "4b", 0.5, 0.5, 0.5], ["C", "24e", 0.325, 0, 0], ["N", "24e", 0.216, 0, 0]], "relaxed_in": "r²SCAN", "starting_structure": "a calculated one from the Materials Project"}, "values": {"band_gap_eV": 5.71, "gap_type": "indirect", "valence_top_at": "X", "conduction_bottom_at": "Γ", "least_direct_gap_eV": 5.92, "least_direct_gap_at": "Γ", "band_gap_with_spin_orbit_eV": 5.68}, "ground_state": {"method": "r²SCAN", "program": "dft", "energy_above_hull_meV_per_atom": 12, "band_gap_eV": 4.71, "magnetic_order": "none"}, "notes_on_the_results": {"notes": ["The gap with spin–orbit coupling is HSE06's, less the 0.03 eV that the coupling takes from the gap in r²SCAN on this structure."]}, "run_times": {"this_property": ["HSE06 single point with band energies (16 atoms, 16 k-points, bands at 3 k-points): 15 s on 16 vCPUs (AMD EPYC).", "r²SCAN+SOC single point with band energies (16 atoms, 3×3×3 k-mesh, with a search for the band edges over many further k-points): 9 s on 16 vCPUs (AMD EPYC).", "Together these used 6.4 vCPU-minutes.", "Of these, the runs added for a study of the band edges with spin–orbit coupling (methods run: r²SCAN+SOC) used 2.4 vCPU-minutes.", "A calculation may also rest on runs that weren't added for it."]}}